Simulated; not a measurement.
{"formula": "ThGeO4", "space_group": "I4_1/a", "property": "elastic stiffness", "method": {"name": "r²SCAN, from the stresses under strains of about 1% with the atoms relaxed, at 0 K", "program": "dft", "known_error": "In our tests of r²SCAN on semiconductors and insulators without moments, the bulk modulus was typically 6% from the measured one (167 crystals), and the shear modulus 4%, mostly too high (57)."}, "notes": ["The constants are the independent ones, in Voigt's notation, with x along a and y in the plane of a and b.", "The first three moduli are a polycrystal's, as Hill's means of Reuss's and Voigt's bounds, and they give the sound speeds and the Debye temperature. The hydrostatic bulk modulus is a single crystal's, in the limit of zero pressure. The minimum conductivity is Cahill's estimate of what vibrations alone would carry in the same solid fully disordered, at high temperature, and isn't the crystal's.", "An elastically stable crystal can still have unstable vibrations.", "The values leave out spin–orbit coupling.", "The remaining notes are on the crystal's structure and ground state.", "The gap in r²SCAN is typically 20 to 30% too narrow, by our tests."], "values": {"bulk_modulus_GPa": 189, "shear_modulus_GPa": 70.9, "young_modulus_GPa": 189, "poisson_ratio": 0.33, "elastically_stable": true, "elastic_constants_GPa": {"C11": 288, "C12": 165, "C13": 135, "C33": 263, "C44": 71.0, "C66": 91.4, "C16": 27.2}, "density_g_per_cm3": 7.99, "hydrostatic_bulk_modulus_GPa": 188, "bulk_modulus_bounds_GPa": [188, 190], "shear_modulus_bounds_GPa": [68.2, 73.6], "universal_anisotropy_index": 0.4, "bulk_over_shear_modulus": 2.67, "young_moduli_along_x_y_z_GPa": [159, 159, 182], "linear_compressibilities_along_x_y_z_per_TPa": [1.54, 1.54, 2.22], "longitudinal_sound_speed_km_per_s": 5.96, "transverse_sound_speed_km_per_s": 2.98, "mean_sound_speed_km_per_s": 3.34, "debye_temperature_K": 426, "minimum_lattice_thermal_conductivity_W_per_m_K": 1.2}, "measured": ["The measured bulk modulus is 186 GPa, at room temperature, by high-pressure x-ray diffraction, on a powder (Errandonea et al., arXiv:1007.0119, 2010).", "A bulk modulus that is fitted to volumes under pressure depends on how fast the fit lets it rise with pressure, and can be off by several per cent. At room temperature it also tends to lie below its value at 0 K.", "Measured: bulk modulus 186 GPa (powder, synchrotron XRD in diamond-anvil cell).", "Measured: density 7.98 g/cm³ (scheelite (α), directly measured density).", "Measured: density 8.05 g/cm³ (scheelite (α), X-ray density)."], "structure": {"origin_choice": 2, "cell": {"a": 5.152, "c": 11.546}, "sites": [["Th", "4a", 0, 0.25, 0.125], ["Ge", "4b", 0, 0.25, 0.625], ["O", "16f", 0.1486, 0.0044, 0.2962]], "relaxed_in": "r²SCAN", "starting_structure": "a calculated one from the Materials Project"}, "ground_state": {"method": "r²SCAN", "program": "dft", "energy_above_hull_meV_per_atom": 0, "magnetic_order": "none"}, "run_times": {"this_property": ["r²SCAN relaxation in a fixed cell for the elastic constants, 3 runs (12 atoms, 128 k-points): from 13 s (2 steps) to 30 s (5 steps) on 4 vCPUs (Intel Xeon), summing to 71 s.", "r²SCAN relaxation in a fixed cell for the elastic constants, 2 runs (12 atoms, 128 k-points, 5 steps): 4 s each on one H100 GPU.", "Together these used 4.7 vCPU-minutes and 8 s of an H100."]}}